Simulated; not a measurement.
{"formula": "Ta5Cu", "space_group": "C2/m", "property": "electric field gradients and quadrupole couplings", "method": {"name": "r²SCAN", "program": "dft", "known_error": "In our tests on 74 crystals, 83 quadrupole couplings of various elements lay typically 10% from the measured ones, and within 25% four times in five, though small ones can be far off."}, "notes": ["The gradients are for atoms at rest. Vzz is the tensor's principal value of largest size. A coupling is the size of eQVzz/h, for the isotope's tabulated quadrupole moment Q (Stone, IAEA, INDC(NDS)-0833, 2021). A site's number counts its element's sites in the structure's order.", "Spin–orbit coupling is left out, which can move the gradients at and beside Ta. In our tests it moved some heavy elements' by next to nothing, and Bi's in Bi₂Se₃ by over half."], "caution": "Some of these results are doubtful; see the notes after them.", "values": {"sites": {"Ta1": {"Vzz_1e21_V_per_m2": 25.1, "asymmetry": 0.02, "isotope": "181Ta", "quadrupole_coupling_size_MHz": 1921, "highest_NQR_line_MHz": 412}, "Ta2": {"Vzz_1e21_V_per_m2": -6.64, "asymmetry": 0.15, "isotope": "181Ta", "quadrupole_coupling_size_MHz": 509, "highest_NQR_line_MHz": 109}, "Ta3": {"Vzz_1e21_V_per_m2": 7.4, "asymmetry": 0.45, "isotope": "181Ta", "quadrupole_coupling_size_MHz": 567, "highest_NQR_line_MHz": 119}, "Cu": {"Vzz_1e21_V_per_m2": -1.48, "asymmetry": 0.44, "Vzz_axis": "along b", "isotope": "63Cu", "quadrupole_coupling_size_MHz": 7.85, "highest_NQR_line_MHz": 4.05}}}, "structure": {"cell": {"a": 10.248, "b": 3.403, "c": 6.19, "beta": 108.04}, "sites": [["Ta", "2a", 0, 0, 0], ["Ta", "4i", 0.3361, 0, 0.1721], ["Ta", "4i", 0.3386, 0, 0.6666], ["Cu", "2c", 0, 0, 0.5]], "relaxed_in": "r²SCAN", "starting_structure": "a calculated one from the Alexandria database"}, "ground_state": {"method": "r²SCAN", "program": "dft", "energy_above_hull_meV_per_atom": 79, "magnetic_order": "none"}, "notes_on_the_results": {"notes": ["By Löwdin's projections, Cu's d orbitals hold 9.59 electrons, and dxy + dx²−y² − (dxz + dyz)/2 − dz² is −0.01, with z along the axis of Vzz. These counts move charge from anions to cations, so they compare only between sites with like neighbours, and to about 0.03 electron. A positive imbalance makes Vzz more positive, but uneven p orbitals, which aren't counted, often outweigh it.", "At Ta1, Ta2 and Ta3, a coarser mesh of k-points may change the gradient by up to a quarter, or by 0.04 × 10²¹ V/m² where it is small."]}, "run_times": {"this_property": ["r²SCAN single point with electric field gradients, 2 runs (6 atoms): 15 s (1,920 k-points) and 23 s (3,888 k-points) on 16 vCPUs (AMD EPYC).", "r²SCAN single point (6 atoms, 972 k-points): 28 s on 4 vCPUs (AMD EPYC).", "Together these used 12 vCPU-minutes."]}}